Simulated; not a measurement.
{"property": "hyperfine couplings of a paramagnetic defect, as ESR and ENDOR would see them", "host": "rutile GeO₂", "formula": "GeO2", "defect": "N on a site of O", "symbol": "N_O", "charge": 2, "spin_S": "1/2", "method": "Every coupling is calculated by DFT, and not measured, in the plane-wave PAW program VASP 6.6.1 (a patched build), with the tensors as in Szász, Hornos, Marsman and Gali (Phys. Rev. B 88, 075202). Each is under its method's name: the screened hybrid HSE06; DD-PBE0, an unscreened hybrid with a share of 1/ε∞ = 0.249 of exact exchange (with ε∞ from r²SCAN in our DFT code); the meta-GGA r²SCAN; or the GGA PBEsol. With less exact exchange a trapped carrier tends to spread further. The cell has 144 sites, on r²SCAN's lattice from our DFT code, with the Γ point alone, a cutoff of 400 eV and the PAW files Ge_d_GW, N and O. The starting structure and the spin came from an earlier search over sites, shapes and spins, in r²SCAN and HSE06 in our DFT code. HSE06 relaxed it at that spin, aiming at forces under 0.05 eV/Å. Each method was then made self-consistent at that one structure and spin, from HSE06's orbitals. The contact term includes VASP's perturbative term for the core's polarisation at N and O, which VASP finds with a GGA's potential in every method. It leaves out the frozen core's polarisation at Ge. The calculation is scalar-relativistic, with no spin–orbit coupling, and so has no g shift and no orbital term. It has no vibrations either. Nuclear spins, moments and abundances are from EasySpin's table, after Stone (IAEA INDC(NDS)-0658 and 0650).", "lab_check": "For nuclei other than transition-metal guests' own, the method passed its check against 73 measured couplings of 45 centres: HSE06's median error in a coupling's size was 7%, with 65 within 30%. DD-PBE0's was 7%, r²SCAN's 10% and PBEsol's 19%. HSE06's median error in 16 measured quadrupole couplings' sizes was 8%, and 58 of 71 centres had the point group of their source's model. Signs weren't checked, and many of the measured values were read from abstracts or from others' tables. Another 8 measured centres have no finished calculation.", "known_error": "In tests in HSE06 on a few centres, the largest coupling of the atom with the most spin changed by up to 7% in a cell twice as large (5 centres, in SiC, AlN, Si₃N₄ and HfO₂), by up to 3% with a higher cutoff and finer grids (9 centres), and by under 1% when relaxed further (10). In the first two of those tests, weaker couplings changed by up to 11% and 6%. All of those were at the Γ point. For five more centres in smaller cells of InGaZnO₄, In₂O₃ and ZnO, three of them at a mean-value point, the higher cutoff and finer grids changed none by over 4%. In narrower gaps the spin reaches further, and the errors are larger: for Se⁺ in Si, in PBEsol, 512 sites on a mesh changed the nearest Si's coupling by about 20%, and a weaker one by over a factor of two. Each PAW file was tested on a few small radicals or free ions, against all-electron X2C in PySCF in the same functional, with the coupling's operator by our own code. Each isotope below has VASP's error in a for the worst test with s-like spin, and for the worst with pure p or d spin, whose a comes from polarisation alone, where there was such a test. Those errors are percentages of the all-electron HSE06 value, and a positive one lies on the side away from zero. With p or d spin, much of r²SCAN's and PBEsol's difference from HSE06 in a is this error in the core's treatment, so b and the atoms' spins compare the functionals more fairly. The field gradients weren't tested in that way. Quadrupole couplings of B, Zn, Ga, Ge and In may be somewhat off. Searching 61 defects again, with three times the random moves, found a lower state at 7 of their 183 stable charges (4%).", "definitions": "Couplings are for H = S·A·I, with the state's whole spin S, and include the sign of the isotope's magnetic moment. The isotropic part a is the contact term. The axial part b is half of the dipolar principal value of largest size, so an axial tensor has a + 2b along its axis and a − b across it. At g = 2, 28.0 MHz splits a line by 1 mT. Vzz is the electric field gradient's principal value of largest size, and η is |Vxx − Vyy|/|Vzz|. In the methods other than HSE06, b and Vzz are from the principal values whose axes lie nearest to HSE06's. An atom's spin is the net spin, in electrons, of all the space that is nearer to it than to any other atom, so a vacancy's is shared among its neighbours. The parts by angular momentum are those within its PAW sphere, which misses much of a diffuse orbital and can take in some of a neighbour's. Places are in Å from the defect's middle. They and the axes are in the Cartesian frame of the primitive cell below. A small v is a vacancy.", "notes": ["In the search this charge was never the lowest, at any Fermi level in the gap, so it would be seen only out of equilibrium, as after light or irradiation."], "structure_in_HSE06": {"in_words": "One N lies 0.99 Å from a 3-fold site of O, with 1 O at 1.41 Å and 2 Ge at 1.86 to 2.04 Å.", "atoms_as_element_x_y_z_spin": ["N 0.00 0.00 0.00 0.79", "O -0.20 -1.14 0.81 0.06", "Ge -1.57 -0.61 -0.79 -0.01", "Ge 0.96 1.56 0.90 0.00", "O -2.19 0.22 0.79 0.08", "O 0.04 0.79 2.34 0.01", "O 2.34 0.25 0.83 0.01", "O -0.47 -1.44 -2.11 0.01"]}, "spin_on_all_atoms_by_element": {"HSE06": {"Ge": 0.0, "N": 0.79, "O": 0.21}, "DD-PBE0": {"Ge": 0.0, "N": 0.79, "O": 0.21}, "r²SCAN": {"Ge": 0.0, "N": 0.76, "O": 0.23}, "PBEsol": {"Ge": 0.01, "N": 0.67, "O": 0.32}}, "isotopes": {"¹⁴N": {"I": "1", "γ/2π_MHz/T": 3.078, "Q_barn": 0.02044, "natural_abundance_percent": 99.632, "tests_on_radicals": {"with s-like spin": {"all_electron_a_in_HSE06_MHz": 127, "VASP's_error_percent": {"HSE06": 2, "r²SCAN": 13, "PBEsol": 5}}, "with pure p spin": {"all_electron_a_in_HSE06_MHz": 26.2, "VASP's_error_percent": {"HSE06": 6, "r²SCAN": 67, "PBEsol": 22}}, "VASP's_error_in_b_in_HSE06_percent": 3}}, "¹⁷O": {"I": "5/2", "γ/2π_MHz/T": -5.774, "Q_barn": -0.0256, "natural_abundance_percent": 0.038, "tests_on_radicals": {"with s-like spin": {"all_electron_a_in_HSE06_MHz": -275, "VASP's_error_percent": {"HSE06": 3, "r²SCAN": 15, "PBEsol": 6}}, "with pure p spin": {"all_electron_a_in_HSE06_MHz": -58.8, "VASP's_error_percent": {"HSE06": 5, "r²SCAN": 69, "PBEsol": 19}}, "VASP's_error_in_b_in_HSE06_percent": 2}}, "⁷³Ge": {"I": "9/2", "γ/2π_MHz/T": -1.49, "Q_barn": -0.19, "natural_abundance_percent": 7.73, "tests_on_radicals": {"with s-like spin": {"all_electron_a_in_HSE06_MHz": -209, "VASP's_error_percent": {"HSE06": -3, "r²SCAN": -4, "PBEsol": 0}}, "with pure p spin": {"all_electron_a_in_HSE06_MHz": -60.2, "VASP's_error_percent": {"HSE06": -12, "r²SCAN": -18, "PBEsol": 1}}, "VASP's_error_in_b_in_HSE06_percent": -1}}}, "about_the_shells": "No symmetry was imposed on the runs. The approximate point group has those of the crystal's operations that keep the nearby atoms within 0.07 Å (0.2 Å in a flexible network, if its bonds match), and the main spins and their couplings within 15%, in HSE06 or on a mesh if one was run. Spins and tensors are averaged over it, since the supercell and its k-point often have less symmetry than the defect. Where they split like nuclei by more than that, the group found is too low. A shell is the nuclei of one element that lie about as far from the defect's middle and whose principal values match within about 5% of the largest, by symmetry or by chance. Its values are their mean, and its place, neighbours and axis are those of one of them. Only the defect's own atoms, those with the most spin and the most strongly coupled are given, and none that lies nearly as close to the defect's image in the next cell. The values are for one frozen structure, whose spin can be gathered on fewer atoms than ESR finds. A real centre that hops or tunnels between like distortions shows their average, and one on another of the host's sites may differ.", "approximate_point_group": "C1", "shells": [{"nucleus": "¹⁴N", "count": 1, "role": "the defect's own and the one with the most spin in HSE06", "place_Å": "0.00 0.00 0.00", "neighbours": "1 O at 1.41 Å and 2 Ge at 1.86 to 2.04 Å", "spin_on_each_atom": {"HSE06": 0.789, "DD-PBE0": 0.789, "r²SCAN": 0.764, "PBEsol": 0.674}, "spin_in_its_sphere_in_HSE06": {"s": 0.026, "p": 0.557}, "isotropic_a_MHz": {"HSE06": 45.5, "DD-PBE0": 45.2, "r²SCAN": 69.2, "PBEsol": 29.5}, "core's_part_of_a_in_HSE06_MHz": -43.4, "axial_b_MHz": {"HSE06": 42.6, "DD-PBE0": 42.7, "r²SCAN": 42.4, "PBEsol": 36.2}, "principal_values_in_HSE06_MHz": [131, 3.99, 1.77], "axis_of_b_in_HSE06": "0.75 -0.42 -0.50", "quadrupole_coupling_eQVzz/h_MHz": {"HSE06": -5.14, "DD-PBE0": -5.15, "r²SCAN": -5.04, "PBEsol": -4.34}, "η_in_HSE06": 0.89}, {"nucleus": "¹⁷O", "count": 1, "place_Å": "-2.19 0.22 0.79", "from_the_nearest_atom_with_the_most_spin_Å": 2.34, "neighbours": "3 Ge at 1.89 to 1.92 Å", "spin_on_each_atom": {"HSE06": 0.079, "DD-PBE0": 0.078, "r²SCAN": 0.089, "PBEsol": 0.112}, "spin_in_its_sphere_in_HSE06": {"s": 0.002, "p": 0.069}, "isotropic_a_MHz": {"HSE06": -11.9, "DD-PBE0": -11.8, "r²SCAN": -15.9, "PBEsol": -7.8}, "core's_part_of_a_in_HSE06_MHz": 12.0, "axial_b_MHz": {"HSE06": -14.9, "DD-PBE0": -14.8, "r²SCAN": -16.6, "PBEsol": -19.3}, "principal_values_in_HSE06_MHz": [-41.6, 3.75, 2.21], "axis_of_b_in_HSE06": "0.73 0.36 -0.58", "quadrupole_coupling_eQVzz/h_MHz": {"HSE06": 7.48, "DD-PBE0": 7.47, "r²SCAN": 7.12, "PBEsol": 6.62}, "η_in_HSE06": 0.27}, {"nucleus": "¹⁷O", "count": 1, "place_Å": "-0.20 -1.14 0.81", "from_the_nearest_atom_with_the_most_spin_Å": 1.41, "neighbours": "1 N at 1.41 Å and 3 Ge at 1.98 to 2.18 Å", "spin_on_each_atom": {"HSE06": 0.059, "DD-PBE0": 0.059, "r²SCAN": 0.058, "PBEsol": 0.067}, "spin_in_its_sphere_in_HSE06": {"s": 0.001, "p": 0.036}, "isotropic_a_MHz": {"HSE06": -8.01, "DD-PBE0": -7.98, "r²SCAN": -15.7, "PBEsol": -5.35}, "core's_part_of_a_in_HSE06_MHz": 6.95, "axial_b_MHz": {"HSE06": -13.3, "DD-PBE0": -13.3, "r²SCAN": -12.3, "PBEsol": -13.2}, "principal_values_in_HSE06_MHz": [-34.7, 7.52, 3.12], "axis_of_b_in_HSE06": "0.83 -0.42 -0.37", "quadrupole_coupling_eQVzz/h_MHz": {"HSE06": -13.2, "DD-PBE0": -13.2, "r²SCAN": -13.1, "PBEsol": -12.1}, "η_in_HSE06": 0.69}, {"nucleus": "⁷³Ge", "count": 1, "place_Å": "-1.57 -0.61 -0.79", "from_the_nearest_atom_with_the_most_spin_Å": 1.86, "neighbours": "5 O at 1.76 to 2.18 Å and 1 N at 1.86 Å", "spin_on_each_atom": {"HSE06": -0.007, "DD-PBE0": -0.007, "r²SCAN": -0.008, "PBEsol": -0.004}, "spin_in_its_sphere_in_HSE06": {"s": -0.005, "p": -0.007, "d": 0.001}, "isotropic_a_MHz": {"HSE06": 15.2, "DD-PBE0": 15.1, "r²SCAN": 14.8, "PBEsol": 11.7}, "axial_b_MHz": {"HSE06": 0.15, "DD-PBE0": 0.15, "r²SCAN": 0.17, "PBEsol": 0.14}, "principal_values_in_HSE06_MHz": [15.5, 15.2, 14.9], "quadrupole_coupling_eQVzz/h_MHz": {"HSE06": 32.0, "DD-PBE0": 32.0, "r²SCAN": 32.2, "PBEsol": 32.4}, "η_in_HSE06": 0.93}, {"nucleus": "⁷³Ge", "count": 1, "place_Å": "-1.33 -0.53 2.31", "from_the_nearest_atom_with_the_most_spin_Å": 2.72, "neighbours": "6 O at 1.81 to 1.98 Å", "spin_on_each_atom": {"HSE06": 0.01, "DD-PBE0": 0.01, "r²SCAN": 0.011, "PBEsol": 0.011}, "spin_in_its_sphere_in_HSE06": {"s": 0.004, "p": 0.006, "d": 0.003}, "isotropic_a_MHz": {"HSE06": -11.8, "DD-PBE0": -11.8, "r²SCAN": -14.1, "PBEsol": -15.9}, "axial_b_MHz": {"HSE06": -1.01, "DD-PBE0": -1.02, "r²SCAN": -1.03, "PBEsol": -1.03}, "principal_values_in_HSE06_MHz": [-13.8, -10.8, -10.7], "axis_of_b_in_HSE06": "-0.58 0.31 0.75", "quadrupole_coupling_eQVzz/h_MHz": {"HSE06": 14.3, "DD-PBE0": 14.3, "r²SCAN": 13.0, "PBEsol": 12.5}, "η_in_HSE06": 0.41}, {"nucleus": "⁷³Ge", "count": 1, "place_Å": "0.96 1.56 0.90", "from_the_nearest_atom_with_the_most_spin_Å": 2.04, "neighbours": "5 O at 1.83 to 1.91 Å and 1 N at 2.04 Å", "spin_on_each_atom": {"HSE06": -0.004, "DD-PBE0": -0.004, "r²SCAN": -0.005, "PBEsol": -0.003}, "spin_in_its_sphere_in_HSE06": {"s": -0.003, "p": -0.005}, "isotropic_a_MHz": {"HSE06": 8.05, "DD-PBE0": 7.98, "r²SCAN": 8.45, "PBEsol": 7.39}, "axial_b_MHz": {"HSE06": 0.2, "DD-PBE0": 0.2, "r²SCAN": 0.29, "PBEsol": 0.16}, "principal_values_in_HSE06_MHz": [8.45, 7.88, 7.83], "axis_of_b_in_HSE06": "0.50 0.78 0.38", "quadrupole_coupling_eQVzz/h_MHz": {"HSE06": 14.7, "DD-PBE0": 14.7, "r²SCAN": 13.4, "PBEsol": 12.9}, "η_in_HSE06": 0.67}, {"nucleus": "¹⁷O", "count": 1, "place_Å": "2.34 0.25 0.83", "from_the_nearest_atom_with_the_most_spin_Å": 2.49, "neighbours": "3 Ge at 1.86 to 1.90 Å", "spin_on_each_atom": {"HSE06": 0.01, "DD-PBE0": 0.01, "r²SCAN": 0.013, "PBEsol": 0.02}, "spin_in_its_sphere_in_HSE06": {"p": 0.008}, "isotropic_a_MHz": {"HSE06": -1.75, "DD-PBE0": -1.73, "r²SCAN": -2.09, "PBEsol": -1.68}, "core's_part_of_a_in_HSE06_MHz": 1.42, "axial_b_MHz": {"HSE06": -2.47, "DD-PBE0": -2.46, "r²SCAN": -2.95, "PBEsol": -3.84}, "principal_values_in_HSE06_MHz": [-6.69, 0.94, 0.5], "axis_of_b_in_HSE06": "0.83 0.38 0.40", "quadrupole_coupling_eQVzz/h_MHz": {"HSE06": 7.83, "DD-PBE0": 7.82, "r²SCAN": 7.6, "PBEsol": 7.38}, "η_in_HSE06": 0.11}, {"nucleus": "¹⁷O", "count": 1, "place_Å": "0.04 0.79 2.34", "from_the_nearest_atom_with_the_most_spin_Å": 2.47, "neighbours": "3 Ge at 1.84 to 1.90 Å", "spin_on_each_atom": {"HSE06": 0.014, "DD-PBE0": 0.014, "r²SCAN": 0.015, "PBEsol": 0.017}, "spin_in_its_sphere_in_HSE06": {"p": 0.012}, "isotropic_a_MHz": {"HSE06": 0.41, "DD-PBE0": 0.43, "r²SCAN": -0.02, "PBEsol": 1.31}, "core's_part_of_a_in_HSE06_MHz": 2.09, "axial_b_MHz": {"HSE06": -2.71, "DD-PBE0": -2.71, "r²SCAN": -2.83, "PBEsol": -2.9}, "principal_values_in_HSE06_MHz": [-5.01, 3.48, 2.77], "axis_of_b_in_HSE06": "-0.28 -0.30 0.91", "quadrupole_coupling_eQVzz/h_MHz": {"HSE06": 7.75, "DD-PBE0": 7.73, "r²SCAN": 7.56, "PBEsol": 7.51}, "η_in_HSE06": 0.26}], "agreement_between_methods": {"about": "Each is against HSE06. The overlap is 1 − Σ|s − s′|/Σ(|s| + |s′|) over all atoms, and is 1 where their spins are the same. The counts and the mean are over the shells above that have a principal value of 5 MHz or more in HSE06, and the mean is of the changes' sizes, in the principal value whose axis lies nearest to that of HSE06's largest. DD-PBE0 has nearly HSE06's share of exact exchange in this host, so their agreement is little test.", "DD-PBE0": {"overlap_of_the_atoms'_spins": 1.0, "shells_with_the_same_sign_of_a": "8 of 8", "same_strongest_shell": true, "mean_change_in_the_largest_principal_value_percent": 0}, "r²SCAN": {"overlap_of_the_atoms'_spins": 0.97, "shells_with_the_same_sign_of_a": "7 of 8", "same_strongest_shell": true, "mean_change_in_the_largest_principal_value_percent": 14}, "PBEsol": {"overlap_of_the_atoms'_spins": 0.89, "shells_with_the_same_sign_of_a": "8 of 8", "same_strongest_shell": true, "mean_change_in_the_largest_principal_value_percent": 19}}, "host_crystal": {"space_group": "P4_2/mnm", "primitive_cell_Å": ["0.0000 0.0000 2.8701", "4.4116 0.0000 0.0000", "0.0000 4.4116 0.0000"], "supercell_matrix": [[3, 0, 2], [-3, 2, 0], [-3, 0, 2]], "nearest_image_Å": 12.3}, "run_times": ["a rough start in PBEsol or PBEsol+U, an HSE06 relaxation, and the couplings in HSE06 and then in the three other methods, in VASP (144 atoms): 8,773 s on 16 vCPUs (AMD EPYC)."]}